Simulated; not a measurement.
{"formula": "BaGa2TeO6", "space_group": "C2/c", "property": "electronic permittivity and Born charges", "method": {"name": "HSE06 perturbation theory, with the ions held, on the structure from r²SCAN", "program": "dft", "known_error": "In our tests of HSE06 on 19 crystals without moments, the electronic permittivity was typically 2% from the measured one, and at worst 35% too low."}, "notes": ["The indices and the reflectance, at normal incidence, hold well below the gap and above the vibrations, and the polarisability is by Clausius and Mossotti's relation. A single permittivity is a mean over directions, and the single index and the reflectance follow from the mean electronic permittivity. The principal indices are listed lowest first, and the birefringence is their spread.", "Tensors have x along a and y in the plane of a and b, and a Born tensor is that of the atom at its site's listed position, with a row for each direction of the field. An element's sites are numbered in the structure's order.", "The structure's stability wasn't tested in HSE06.", "The values leave out spin–orbit coupling.", "The remaining notes are on the crystal's structure and ground state.", "The gap in r²SCAN is typically 20 to 30% too narrow, by our tests."], "values": {"electronic_permittivity": 3.4, "refractive_index": 1.84, "principal_refractive_indices": [1.8, 1.805, 1.924], "birefringence": 0.125, "reflectance_below_the_gap": 0.088, "electronic_polarisability_Å3_per_formula_unit": 16.6, "electronic_permittivity_tensor": [[3.34, 0, 0.17], [0, 3.24, 0], [0.17, 0, 3.63]], "born_charges_e": [{"site": "Ba", "mean": 2.65, "tensor": [[2.35, 0, -0.3], [0, 2.6, 0], [-0.18, 0, 2.99]]}, {"site": "Ga", "mean": 3.02, "tensor": [[3.16, -0.28, 0.26], [0.11, 2.85, -0.05], [0.41, 0.2, 3.06]]}, {"site": "Te", "mean": 3.87, "tensor": [[3.33, 0, 1.13], [0, 3.03, 0], [0.89, 0, 5.26]]}, {"site": "O1", "mean": -2.23, "tensor": [[-2.12, -0.2, -0.8], [-0.34, -1.62, -0.24], [-0.75, 0.18, -2.97]]}, {"site": "O2", "mean": -1.94, "tensor": [[-2.03, 1.34, -0.17], [0.85, -2.16, -0.01], [-0.17, -0.11, -1.63]]}, {"site": "O3", "mean": -2.11, "tensor": [[-1.85, -0.29, 0.29], [-0.26, -1.89, 0.51], [0.16, 0.52, -2.59]]}]}, "structure": {"cell": {"a": 10.801, "b": 10.043, "c": 6.039, "beta": 107.36}, "sites": [["Ba", "4e", 0, 0.1554, 0.25], ["Ga", "8f", 0.2222, 0.0924, 0.816], ["Te", "4e", 0, 0.6346, 0.25], ["O", "8f", 0.1098, 0.3542, 0.0951], ["O", "8f", 0.1155, 0.2403, 0.6821], ["O", "8f", 0.1705, 0.0149, 0.0518]], "relaxed_in": "r²SCAN", "starting_structure": "a calculated one from the Alexandria database"}, "ground_state": {"method": "r²SCAN", "program": "dft", "energy_above_hull_meV_per_atom": 74, "magnetic_order": "none"}, "run_times": {"this_property": ["HSE06 single point (20 atoms, 12 k-points): 24 s on 16 vCPUs (Intel Xeon).", "HSE06 DFPT permittivity and Born charges with their ground state (20 atoms, 12 k-points, further k-points of its own for the field's response): 99 s on 16 vCPUs (Intel Xeon).", "Together these used 33 vCPU-minutes."]}}